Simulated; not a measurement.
{"formula": "K4Hf5O12", "space_group": "P-3m1", "property": "lattice thermal conductivity", "of": {"temperature_K": 300}, "method": {"name": "the phonons' Boltzmann equation with three-phonon, four-phonon and isotope scattering, and wave-like tunnelling between branches, on forces from r²SCAN", "program": "The DFT code, phono3py 4.13 and FourPhonon 1.3, with our own scripts for the force constants", "known_error": "In our test of r²SCAN near 300 K on 44 crystals that are bonded in three dimensions, it lay typically 13% above single crystals' measured values and 50% above polycrystals', and one in ten was off by a factor of 2."}, "notes": ["The crystal is taken as perfectly ordered, and any mixing of its elements on one kind of site, as in a solid solution, would usually lower the conductivity, and greatly if their masses differ widely.", "The conductivity is a mean over directions, for the perfect lattice as it is at 0 K, whether or not that survives to this temperature.", "The force constants were fitted to the forces in 68 randomly displaced supercells, with Born charges found by perturbation theory with r²SCAN.", "The strongest bonds set the cubic forces' share, which says little of a loosely held atom.", "The carriers' medians are weighted by the heat that each mode carries, and that of the free path needn't be the product of the other two. These medians follow whichever modes still carry the heat, so more scattering can raise them.", "Branches are counted from the lowest at each wavevector.", "The phonons' mesh has 245 wavevectors, and a listed mode's share of the heat is that of all its equivalent wavevectors together. The modes nearest Γ also stand for the longer waves that the mesh misses, so their shares, and those of the lowest frequencies, depend on the mesh.", "Tunnelling between branches is in the conductivity, and is left out of the shares of the heat and of the medians.", "An element's sites are numbered in the order in which the structure lists them.", "Wavevectors q are in the reciprocal axes of the conventional cell.", "The values leave out spin–orbit coupling.", "The remaining notes are on the crystal's structure and ground state.", "The gap in r²SCAN is typically 20 to 30% too narrow, by our tests."], "caution": "Some of these results are doubtful; see the notes after them.", "values": {"conductivity_W_per_m_K": 4.1, "conductivity_by_axis_W_per_m_K": {"a": 4.5, "b": 4.5, "c": 3.1}, "isotopically_pure_conductivity_W_per_m_K": 4.1, "conductivity_in_100_nm_grains_W_per_m_K": 3.1, "conductivity_by_axis_within_one_100_nm_grain_W_per_m_K": {"a": 3.5, "b": 3.5, "c": 2.4}, "frequency_below_which_heat_is_carried_in_100_nm_grains_cm-1": {"50%": 72, "90%": 259}, "percent_of_heat_by_the_lowest_three_branches_in_100_nm_grains": 44, "lattice_thermal_diffusivity_mm2_per_s": 1.7, "isochoric_heat_capacity_MJ_per_m3_K": 2.36, "heat_carriers": {"median_free_path_nm": 23, "median_speed_km_per_s": 2.6, "median_lifetime_ps": 8.5, "percent_of_heat_capacity_that_carries_half_the_heat": 0.98}, "frequency_below_which_heat_is_carried_cm-1": {"50%": 61, "90%": 223}, "percent_of_heat_by_frequency_cm-1": {"0 to 50": 28, "50 to 100": 48, "100 to 150": 8, "150 to 200": 5, "200 to 250": 3, "250 to 300": 4, "over 300": 4}, "percent_of_heat_by_branch": {"1": 21, "2": 23, "3": 3, "4": 25, "5": 2, "6": 5, "7 to 63": 22}, "modes_that_carry_the_most_heat": [{"branch": 4, "at": "q = (1/7, 0, 0)", "equivalent_wavevectors": 6, "frequency_cm-1": 57, "speed_km_per_s": 5.8, "lifetime_ps": 16, "percent_of_heat": 10.5}, {"branch": 2, "at": "q = (1/7, 0, 0)", "equivalent_wavevectors": 6, "frequency_cm-1": 31, "speed_km_per_s": 3.0, "lifetime_ps": 24, "percent_of_heat": 4.3}, {"branch": 4, "at": "q = (1/7, 0, 1/5)", "equivalent_wavevectors": 6, "frequency_cm-1": 63, "speed_km_per_s": 4.7, "lifetime_ps": 10, "percent_of_heat": 3.5}, {"branch": 4, "at": "q = (0, 1/7, 1/5)", "equivalent_wavevectors": 6, "frequency_cm-1": 62, "speed_km_per_s": 5.0, "lifetime_ps": 8.8, "percent_of_heat": 3.4}, {"branch": 1, "at": "q = (1/7, 0, 0)", "equivalent_wavevectors": 6, "frequency_cm-1": 24, "speed_km_per_s": 2.6, "lifetime_ps": 25, "percent_of_heat": 3.2}, {"branch": 2, "at": "q = (1/7, 0, 1/5)", "equivalent_wavevectors": 6, "frequency_cm-1": 37, "speed_km_per_s": 3.4, "lifetime_ps": 13, "percent_of_heat": 2.5}, {"branch": 1, "at": "q = (1/7, 0, 1/5)", "equivalent_wavevectors": 6, "frequency_cm-1": 33, "speed_km_per_s": 2.7, "lifetime_ps": 21, "percent_of_heat": 2.3}, {"branch": 4, "at": "q = (0, 0, 1/5)", "equivalent_wavevectors": 2, "frequency_cm-1": 40, "speed_km_per_s": 6.0, "lifetime_ps": 8.7, "percent_of_heat": 2.2}], "heat_capacity_weighted_anharmonic_linewidth_percent_of_frequency": 2.8, "cubic_forces_at_classical_thermal_displacements_percent_of_harmonic": 14, "four_phonon_percent_of_heat_carrying_phonons_scattering": 7, "tunnelling_percent_of_conductivity": 13}, "structure": {"cell": {"a": 5.786, "c": 10.372}, "sites": [["K", "2c", 0, 0, 0.3221], ["K", "2d", "1/3", "2/3", 0.1126], ["Hf", "1a", 0, 0, 0], ["Hf", "2d", "1/3", "2/3", 0.4762], ["Hf", "2d", "1/3", "2/3", 0.7835], ["O", "6i", 0.1651, 0.8349, 0.8787], ["O", "6i", 0.4904, 0.5096, 0.6227]], "relaxed_in": "r²SCAN", "starting_structure": "a calculated one from the Materials Project"}, "ground_state": {"method": "r²SCAN", "program": "dft", "energy_above_hull_meV_per_atom": 0, "magnetic_order": "none"}, "notes_on_the_results": {"notes": ["The conductivity would be 9% higher without four-phonon scattering, and 4% lower in the relaxation-time approximation.", "Our own correction for the longest sound waves, which phono3py's mesh samples poorly, gives 14% of the conductivity.", "The grains' walls are taken to scatter every phonon. The conductivity in grains includes 0.54 W/(m K) of tunnelling, which was calculated again with the walls' scattering added to the modes' widths. The values by axis within one grain include tunnelling.", "Tunnelling isn't calculated again for the mean values without four-phonon scattering and with one isotope of each element, but is held at 0.54 W/(m K).", "By the fitted force constants, the lowest optical mode at Γ is 6 cm⁻¹, moving the atoms mostly perpendicular to c, with 100% of its kinetic energy on O (79% on O2 and 21% on O1); and the lowest mode of the waves that double the cell, at A, is 35 cm⁻¹, moving the atoms mostly perpendicular to c, with 71% of its kinetic energy on Hf (44% on Hf3 and 27% on Hf1), 16% on K (11% on K2) and 12% on O (11% on O1). Under 40 cm⁻¹ the fit can be off by tens of cm⁻¹, and can hide a weak instability. A mode can be low because its atoms are heavy, so these shares needn't show which atom is held most loosely.", "The fitted force constants give no imaginary phonon.", "Its harmonic spectrum, by frozen waves, leaves it unsettled whether any mode is imaginary. The lowest came out at 2i cm⁻¹ at Γ."]}, "run_times": {"this_property": ["Drawing of randomly displaced supercells: 2 s on 4 vCPUs (AMD EPYC).", "r²SCAN single point, 12 runs: from 14 s (63 atoms, 3 k-points) to 87 s (105 atoms, 6 k-points) on 4 vCPUs, summing to 6.3 min.", "r²SCAN single point, 3 runs (105 atoms, 6 k-points): 3 s each on one H100 GPU, summing to 10 s.", "r²SCAN single point, 57 runs: from 7 s (84 atoms, 3 k-points) to 45 s (105 atoms, 6 k-points) on 16 vCPUs, summing to 20 min.", "r²SCAN DFPT permittivity and Born charges with their ground state (21 atoms, 36 k-points, further k-points of its own for the field's response): 34 s on 4 vCPUs (AMD EPYC 9R45).", "phono3py and FourPhonon, phonon Boltzmann transport with three-phonon scattering and randomly sampled four-phonon processes, after a fit of force constants to given forces (21 atoms, 245 three-phonon q-points): 3.0 min on 16 vCPUs (AMD EPYC).", "Together these used 6.5 vCPU-hours and 10 s of an H100."]}}